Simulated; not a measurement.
{"formula": "C8H10Cl2N6Zn", "space_group": "C2/c", "property": "band gap under pressure", "method": {"name": "r²SCAN+rVV10, from cells of slightly less and more volume with the shape and atoms relaxed, at 0 K", "program": "dft", "known_error": "In our tests of r²SCAN on nine mostly stiff crystals without moments, the gap's dE/d ln V was on average 1.0 eV from the measured one and its dE/dP 7 meV per GPa, though a soft crystal's error per GPa can be many times that."}, "notes": ["Its molecules, chains or layers are only weakly bound to one another, so the modulus, and any slope per GPa, is rough.", "The remaining notes are on the crystal's structure and ground state.", "In a crystal of molecules, the gap in r²SCAN+rVV10 was typically 35 to 45% narrower than by G₀W₀ in our tests."], "caution": "Some of these results are doubtful; see the notes after them.", "structure": {"cell": {"a": 10.456, "b": 12.784, "c": 8.779, "beta": 97.74}, "sites": [["Zn", "4e", 0, 0.2515, 0.25], ["C", "8f", 0.0717, 0.3774, 0.9848], ["C", "8f", 0.1729, 0.1175, 0.9109], ["C", "8f", 0.2402, 0.3397, 0.1755], ["C", "8f", 0.2232, 0.0792, 0.0553], ["N", "8f", 0.054, 0.3783, 0.5674], ["N", "8f", 0.1126, 0.3364, 0.1259], ["N", "8f", 0.1522, 0.4184, 0.8923], ["H", "8f", 0.0853, 0.4045, 0.6763], ["H", "8f", 0.0706, 0.1148, 0.8713], ["H", "8f", 0.1174, 0.3371, 0.5142], ["H", "8f", 0.1603, 0.0472, 0.1324], ["H", "8f", 0.2297, 0.1942, 0.7121], ["Cl", "8f", 0.1283, 0.1522, 0.4158]], "relaxed_in": "r²SCAN+rVV10", "starting_structure": "a measured one from the Crystallography Open Database"}, "values": {"gap_slope_with_pressure_meV_per_GPa": -158, "gap_slope_with_log_volume_eV": 2.01, "least_direct_gap_slope_with_log_volume_eV": 1.73, "hydrostatic_bulk_modulus_GPa": 12.7}, "ground_state": {"method": "r²SCAN+rVV10", "program": "dft", "energy_above_hull_meV_per_atom": 152, "band_gap_eV": 3.09, "magnetic_order": "none"}, "notes_on_the_results": {"notes": ["With 2% less and more volume (steps of 0.02 in ln V), and the shape and atoms relaxed, the pressure changes by +0.28 and −0.23 GPa, which is a bulk modulus of 12.7 GPa. Each 1% of volume changes a by 0.43%, b by 0.50% and c by 0.05%, and the angles too.", "The r²SCAN+rVV10 gap changes by −40 meV when squeezed and by +41 meV when stretched, so dE/d ln V is 2.01 eV and dE/dP is −158.0 meV per GPa.", "The least direct gap changes by −35 meV when squeezed and by +34 meV when stretched, so its dE/d ln V is 1.73 eV and its dE/dP is −136.2 meV per GPa.", "Its elastic constants didn't settle whether the structure is mechanically stable, and these results are for it with its symmetry kept.", "The remaining notes are on the crystal's structure and ground state.", "Its volume ends 8% smaller than in the measured structure from which it began. The calculation leaves out thermal and zero-point expansion."]}, "run_times": {"this_property": ["r²SCAN+rVV10 relaxation in a fixed cell, 9 runs (54 atoms, 75 k-points): from 25 s (2 steps) to 98 s (9 steps) on 16 vCPUs (Intel Xeon), summing to 8.3 min.", "r²SCAN+rVV10 single point with band energies, 3 runs (54 atoms, 24 k-points, bands at 38 k-points): 14 to 20 s each on 16 vCPUs (Intel Xeon), summing to 52 s.", "Together these used 2.4 vCPU-hours."]}}